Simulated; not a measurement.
{"formula": "La2ZnRuO6", "space_group": "R-3", "property": "band gap", "method": {"name": "HSE06, without phonons or spin–orbit coupling", "program": "dft", "known_error": "In our one test on a magnet of a 4d or 5d metal HSE06's gap was about 2 eV wider than the measured one, and in 44 magnetic insulators of 3d metals it missed by 0.7 eV on average."}, "notes": ["The least direct gap is taken within one spin.", "HSE06's band edges were sought on its k-mesh, at points where the ground state's bands lie at or near their edges, and where its own levels pointed to a narrower gap. So a place that symmetry doesn't fix is usually taken from those bands, and is only rough.", "Coordinates of k are in the reciprocal axes of the conventional cell.", "The remaining notes are on the crystal's structure and ground state.", "r²SCAN can choose the wrong magnetic order, or give one to a crystal that really has none."], "caution": "Some of these results are doubtful; see the notes after them.", "structure": {"cell": {"a": 5.707, "c": 13.172}, "sites": [["La", "6c", 0, 0, 0.2519], ["Zn", "3a", 0, 0, 0], ["Ru", "3b", 0, 0, 0.5], ["O", "18f", 0.0057, 0.4224, 0.2482]], "relaxed_in": "r²SCAN", "starting_structure": "a calculated one from the Alexandria database"}, "values": {"band_gap_eV": 1.88, "gap_type": "indirect", "valence_top_at": "near k = (0.17, 0.14, 1.43)", "conduction_bottom_at": "zone-boundary point k = (0.5, 0, 0.5)", "least_direct_gap_eV": 2.08, "least_direct_gap_at": "near k = (0.35, 0.04, 1.03)"}, "ground_state": {"method": "r²SCAN", "program": "dft", "energy_above_hull_meV_per_atom": 11, "band_gap_eV": 0.42, "magnetic_order": "ferromagnetic"}, "notes_on_the_results": {"notes": ["Both edges belong to the minority spin.", "HSE06 can hold up moments and open a false gap in a compound of a 4d or 5d metal that is really a metal, as many ruthenates and molybdates are.", "The remaining notes are on the crystal's structure and ground state.", "The ground state leaves out spin–orbit coupling, which is strong on Ru, and can change or remove the moments, and with them the order and any gap."]}, "run_times": {"this_property": ["HSE06 single point with band energies (10 atoms, 4×4×4 k-mesh, bands at 2 k-points, spin-polarised): 26 s on 16 vCPUs (AMD EPYC)."]}}